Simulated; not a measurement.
{"formula": "Bi4Ta2O11", "space_group": "P-1", "property": "spin–orbit splittings at the band edges", "method": {"name": "r²SCAN with spin–orbit coupling", "program": "dft", "known_error": "In our tests on 11 semiconductors with no atom heavier than tellurium, r²SCAN's split-off energies were typically 5% under the measured ones (in Carrier and Wei, arXiv:cond-mat/0403409), while its gaps are usually too narrow, and its spin splittings have had only one test against measurement (Sakano et al., arXiv:1205.3005)."}, "notes": ["The bands, and so the gap, were made self-consistent with spin–orbit coupling, with no atom moved.", "The crystal has an inversion, which with time reversal keeps every level twofold, so no band's spins are split.", "Coordinates of k are in the reciprocal axes of the conventional cell.", "The remaining notes are on the crystal's structure and ground state.", "With spin–orbit coupling a gap in r²SCAN is usually too narrow, so it needn't be nearer the real one than the gap without."], "caution": "The crystal's structure or ground state is in some doubt; see the notes after the results.", "values": {"r²SCAN_gap_without_the_coupling_eV": 3.29, "r²SCAN_gap_with_the_coupling_eV": 2.91, "valence_top_at": "near k = (0.17, −0.13, 0.08)", "conduction_bottom_at": "zone-boundary point k = (0, 0, 0.5)", "valence_spin_splitting_meV": 0, "valence_spin_splitting_coefficient_α_eV_Å": 0, "conduction_spin_splitting_meV": 0, "conduction_spin_splitting_coefficient_α_eV_Å": 0}, "structure": {"cell": {"a": 6.613, "b": 7.668, "c": 9.942, "alpha": 79.01, "beta": 89.57, "gamma": 89.87}, "sites": [["Bi", "2i", 0.0679, 0.0488, 0.3169], ["Bi", "2i", 0.1096, 0.5459, 0.3317], ["Bi", "2i", 0.2491, 0.8732, 0.023], ["Bi", "2i", 0.2644, 0.3749, 0.0196], ["Ta", "2i", 0.4105, 0.2024, 0.6906], ["Ta", "2i", 0.4155, 0.703, 0.6865], ["O", "2i", 0.0408, 0.0875, 0.1049], ["O", "2i", 0.0947, 0.6131, 0.118], ["O", "2i", 0.1316, 0.2576, 0.651], ["O", "2i", 0.1315, 0.6565, 0.673], ["O", "2i", 0.2832, 0.2691, 0.2623], ["O", "2i", 0.2862, 0.8542, 0.2629], ["O", "2i", 0.3428, 0.9464, 0.713], ["O", "2i", 0.3884, 0.1754, 0.8947], ["O", "2i", 0.4123, 0.6335, 0.9014], ["O", "2i", 0.4821, 0.4537, 0.685], ["O", "2i", 0.4941, 0.7823, 0.4998]], "relaxed_in": "r²SCAN", "starting_structure": "a calculated one from the Materials Project"}, "ground_state": {"method": "r²SCAN", "program": "dft", "energy_above_hull_meV_per_atom": 0, "magnetic_order": "none"}, "notes_on_the_results": {"notes": ["Without the coupling, neither edge is a threefold level that lies clear of the other bands, so no split-off energy is given.", "The remaining notes are on the crystal's structure and ground state.", "The ground state's band edges weren't searched for again with spin–orbit coupling, so its gap with that may be too wide.", "Without spin–orbit coupling, a wide gap in r²SCAN of an oxide of Bi is typically within about 10% of the measured edge of absorption."]}, "run_times": {"this_property": ["r²SCAN+SOC single point with band energies (34 atoms, 18 k-points, with a search for the band edges over many further k-points): 42 s on 16 vCPUs (AMD EPYC)."]}}